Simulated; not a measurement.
{"formula": "In6Ga", "space_group": "C2/m", "property": "relaxed structure and formation energy", "method": {"name": "r²SCAN", "program": "dft", "known_error": "On alloys and other crystals with few anions or none in our tests, it missed measured formation enthalpies by 0.05 eV per atom and volumes by 1.5% on average. Its competing phases and elements may have used any of our builds. Put on one zero, their energies agreed within 0.13 meV per atom in nine of ten, but about one magnetic run in fifty ended in another state."}, "notes": ["The hull is built from a list of measured and predicted phases of these elements, in the same method. Most of those were relaxed by a learned potential and then loosely by DFT, which in a few left the potential's cell as it was.", "The states at the Fermi level are averaged over about 0.1 eV.", "A label such as In1 counts that element's sites, in the structure's order.", "The formation energy is relative to tetragonal In and α-Ga.", "Our list of phases has no other structure of this formula, so none was compared."], "caution": "Some of these results are doubtful; see the notes after them.", "structure": {"cell": {"a": 10.078, "b": 5.559, "c": 8.967, "beta": 134.44}, "sites": [["In", "4i", 0.1386, 0, 0.4049], ["In", "4i", 0.2901, 0, 0.8459], ["In", "4i", 0.4125, 0, 0.2742], ["Ga", "2a", 0, 0, 0]], "relaxed_in": "r²SCAN", "before_relaxation": {"source": "a calculated one from the Alexandria database", "space_group": "C2/m", "cell": {"a": 9.06, "b": 5.44, "c": 8.256, "beta": 115.44}, "sites": [["In", "4i", 0.1387, 0, 0.4168], ["In", "4i", 0.2883, 0, 0.86], ["In", "4i", 0.4262, 0, 0.283], ["Ga", "2a", 0, 0, 0]]}}, "values": {"formation_energy_eV_per_atom": 0.027, "energy_above_hull_meV_per_atom": 43, "cohesive_energy_eV_per_atom": 2.44, "band_gap_eV": 0.0, "states_at_fermi_level_per_eV_per_atom": 0.46, "unenhanced_sommerfeld_coefficient_mJ_per_K2_per_mol_of_atoms": 1.08, "density_g_per_cm3": 7.02, "volume_Å3_per_atom": 25.62, "magnetic_order": "none", "dimensions_of_bonding": 3, "is_polar": false, "nearest_neighbours_Å": {"In–Ga": 2.83, "In–In": 3.03}, "neighbours": {"In1": "1 Ga at 2.83 Å and 8 In (7 at 3.09 to 3.25 and 1 at 3.68 Å)", "In2": "6 In at 3.03 to 3.18 Å and 2 Ga at 3.17 Å", "In3": "1 Ga at 3.00 Å and 8 In (7 at 3.08 to 3.25 and 1 at 3.68 Å)", "Ga": "8 In (2 at 2.83, 2 at 3.00 and 4 at 3.17 Å) [distorted hexagonal bipyramid]"}, "lowest_mixture_of_other_formulas": [{"formula": "In", "space_group": "Cmce", "share_of_atoms": 0.857, "formation_energy_eV_per_atom": -0.019, "lies_below_the_elements_reference": true, "structure_is_by_analogy": true}, {"formula": "Ga", "share_of_atoms": 0.143}], "energy_above_that_mixture_meV_per_atom": 43}, "notes_on_the_results": {"notes": ["DFT reaches this structure both by itself and after a learned potential has taken the relaxation's first steps. No distortion of lower symmetry was looked for, except any that an order of spins or orbitals brings, so the crystal may be unstable against one.", "In a separate calculation of its elastic constants at 0 K, a strain lowered the structure's energy, so it came out mechanically unstable. These values are for it undistorted.", "The crystal's relaxation moved far from the starting structure.", "No moments survive from a start with parallel spins."]}, "run_times": {"relaxation_and_ground_state": ["The learned potential PET-MAD, first guess at the structure, which DFT may not use (7 atoms): 15 s on 4 vCPUs (Intel Xeon).", "r²SCAN single point, 7 runs (7 atoms): from 8 s (192 k-points, light settings) to 20 s (480 k-points) on 4 vCPUs (AMD EPYC), summing to 86 s.", "r²SCAN single point (7 atoms, 525 k-points): 8 s on 16 vCPUs (AMD EPYC).", "r²SCAN relaxation, 5 runs (7 atoms): from 8 s (240 k-points, 2 steps) to 25 s (480 k-points, 8 steps) on 16 vCPUs (AMD EPYC), summing to 85 s.", "r²SCAN relaxation, 2 runs (7 atoms): 9 s (84 k-points, 3 steps) and 21 s (75 k-points, 13 steps) on 4 vCPUs (AMD EPYC).", "r²SCAN single point with band energies (7 atoms, 240 k-points, bands at 375 k-points): 16 s on 16 vCPUs (AMD EPYC).", "Together these used 38 vCPU-minutes."]}}